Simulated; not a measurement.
{"material": "amorphous Si₅₂Na₂₀P₁₆B₁₂ oxide", "nominal_atomic_percent": {"B": 4.41, "Na": 7.35, "O": 63.24, "P": 5.88, "Si": 19.12}, "how_its_cells_were_made": "The learned potential PET-MAD-S 1.6 cooled 6 melts of about 102 atoms (starting temperature 3800 to 4500 K) at 100 to 120 K/ps, with its pressure corrected to DFT's, to 45% of their starting temperature, and then to 300 K in a few ps. VASP, in r²SCAN+rVV10 without spin, then relaxed each glass's atoms and volume at 0 K. Springs kept the hot anions from pairing. So fast a quench leaves more disorder than a real glass has, and the composition may really crystallise or unmix.", "caution": "Some of these results are doubtful; see the notes after them.", "cells": 6, "density": {"method": "The volume that VASP's r²SCAN+rVV10 gave after the learned potential's quench.", "known_error": "It was 4% from the measured density (root mean square) in 45 oxide glasses and dense films.", "g_per_cm3": 2.32}, "thermal_conductivity": {"method": "Calculated by the harmonic theory of Allen and Feldman, in r²SCAN+rVV10 without spin, by our plane-wave PAW DFT code. That relaxed each cell's atoms again at its volume, to 0.003 eV/Å, and found its force constants by perturbation theory, at 500 eV and Γ. They were interpolated to 4×4×4 wavevectors, with the long-ranged forces of the Born charges. A mode's diffusivity sums its couplings to the others by the heat flux, and we gave that sum's delta function a Gaussian's standard deviation of 1.4 to 1.5 meV, which is four spacings of the lower half of the modes. The modes have Bose–Einstein statistics, and the structure is frozen at every temperature. Anharmonicity, the long free paths of sound waves, any electrons' heat and a film's interfaces are left out.", "known_error": "It usually reads low, and it failed its check on films. For about 55 bulk oxide glasses at room temperature, it gave a median 0.8 of the measured value, and 0.65 to 1.1 for eight in ten. About a quarter of those were measured as diffusivities, which we multiplied by our own heat capacities. For 19 oxide and nitride films the median was 0.8 too, but that range was 0.5 to 1.6, and it predicted the changes between one laboratory's films no better than assuming none. In–Zn and In–Ga–Zn oxides read 0.45 to 0.75, and no oxide of Hf or Zr could be checked. Other temperatures are nearly unchecked, and the cold values can be much lower still, as Si₃N₄'s was at 100 K.", "numerical_tests": "In tests on three to fourteen oxide cells each, other k-points, a higher cutoff or HSE06 moved the value at 300 K by under 2%. Twice the atoms moved Al₂O₃'s by 2%, and SiO₂'s by −1 ± 8%. VASP's force constants, with our own sum, agreed within 3% in two cells.", "cautions": ["Some of these results are doubtful; see the notes after them."], "at_300_k_w_per_m_k": 0.704, "its_standard_error_over_the_cells": 0.02, "by_cell_at_300_k_w_per_m_k": {"1": 0.666, "2": 0.652, "3": 0.693, "4": 0.724, "5": 0.704, "6": 0.783}, "thermal_diffusivity_at_300_k_mm2_per_s": 0.39, "by_temperature_w_per_m_k": {"100 K": 0.368, "150 K": 0.497, "200 K": 0.588, "250 K": 0.654, "300 K": 0.704, "400 K": 0.774, "500 K": 0.819, "600 K": 0.85}, "notes_on_the_results": {"cautions": ["In cell 4, some interpolated modes away from Γ are imaginary, and are left out."]}}, "minimum_thermal_conductivity": {"method": "Cahill and Pohl's formula, for comparison, with the speeds of sound from Voigt's averages of VASP's r²SCAN+rVV10 elastic constants. For those a learned potential proposed how the ions follow a strain.", "known_error": "For about 75 oxides and nitrides, the value at 300 K was a median 1.0 times the measured one, and 0.7 to 1.6 for eight in ten. Such cells' Young's moduli average about a fifth under the measured ones, so the speeds are probably a tenth low.", "longitudinal_and_transverse_speeds_km_per_s": [4.98, 2.89], "at_300_k_w_per_m_k": 0.93, "at_high_temperature_w_per_m_k": 1.0}, "thermodynamics": {"method": "Our harmonic sums over the same r²SCAN+rVV10 modes of our DFT code, at constant volume.", "known_error": "They weren't checked against measurements. They leave out anharmonicity, expansion, the glass transition and the configurational entropy.", "heat_capacity_j_per_g_k": {"100 K": 0.309, "150 K": 0.461, "200 K": 0.587, "250 K": 0.691, "300 K": 0.779, "400 K": 0.914, "500 K": 1.01, "600 K": 1.07}, "vibrational_entropy_at_300_k_j_per_k_and_mole_of_atoms": 15.6, "zero_point_energy_mev_per_atom": 101.0}, "vibrations": {"method": "Our sums over the same harmonic r²SCAN+rVV10 modes and Allen–Feldman diffusivities of our DFT code, with the cells pooled. A participation ratio is 1 where all atoms share a mode's energy equally.", "known_error": "They weren't checked against measurements. In four cells of various glasses, VASP's wavenumbers agreed within about 5 cm⁻¹ (root mean square). So small a cell describes the lowest band poorly, and overstates a localised mode's participation ratio.", "columns": ["per cent of the modes", "their mean diffusivity in mm²/s", "per cent of the conductivity at 300 K", "their mean participation ratio at Γ", "per cent of the infrared intensity at Γ, by the Born charges of every cell"], "by_wavenumber_per_cm": {"0 to 100": [8.2, 0.641, 22.0, 0.32, 0.4], "100 to 200": [13.1, 0.505, 26.8, 0.35, 1.1], "200 to 300": [12.0, 0.422, 19.0, 0.39, 1.7], "300 to 400": [11.4, 0.348, 13.3, 0.43, 3.4], "400 to 500": [10.6, 0.282, 8.7, 0.42, 8.5], "500 to 600": [6.7, 0.188, 3.1, 0.31, 3.8], "600 to 700": [5.1, 0.201, 2.0, 0.26, 3.3], "700 to 800": [5.6, 0.232, 2.1, 0.26, 5.0], "800 to 900": [4.3, 0.109, 0.6, 0.16, 5.8], "900 to 1000": [4.9, 0.102, 0.5, 0.12, 16.2], "1000 to 1100": [6.7, 0.19, 0.9, 0.19, 25.4], "1100 to 1200": [6.0, 0.23, 0.7, 0.19, 12.0], "1200 to 1300": [3.0, 0.124, 0.1, 0.08, 5.5], "1300 to 1400": [1.4, 0.092, 0.0, 0.04, 4.3], "1400 to 1500": [0.6, 0.097, 0.0, 0.03, 3.1], "1500 to 1600": [0.1, 0.033, 0.0, 0.02, 0.2], "1600 to 1700": [0.1, 0.014, 0.0, 0.02, 0.2], "2000 to 2100": [0.1, 0.022, 0.0, 0.02, 0.3]}}, "dielectric_response": {"method": "Perturbation theory in r²SCAN+rVV10 by our DFT code, on a shifted 2×2×2 mesh, with the ions' part from the harmonic modes at Γ. One soft mode can dominate that part in a cell, so these are medians over every cell.", "known_error": "These weren't themselves checked against measurements. In 356 oxide cells both constants were a median 2% above those of a method in VASP, whose static constant erred by about 25% against measured oxides. That one was 1.6 to 1.8 times too high for five of nine films with much La or Zr, and only 0.4 to 0.6 of the four highest measured constants, those of Nb₂O₅, SrTa₂O₆, LaLuO₃ and a bismuth borate.", "electronic_dielectric_constant": 2.19, "static_dielectric_constant": 4.94, "mean_born_charges_e": {"B": 2.22, "Na": 1.1, "O": -1.55, "P": 3.25, "Si": 3.18}}, "notes_on_the_results": {"caution": ["In these cells, as last relaxed in r²SCAN+rVV10 by our DFT code, boron has only two neighbours within 2 Å at 1 of 27 sites. The learned potential's fast quench often leaves such atoms, which a real glass needn't have. In r²SCAN+rVV10, cells with them typically have a harmonic mode at 1,800 to 2,100 cm⁻¹, which cells without them lack."]}, "run_times": ["r²SCAN+rVV10 relaxation, perturbation theory with a field and Allen–Feldman sums in our DFT code, 6 runs (100 to 103 atoms): 320 to 495 s each on 16 vCPUs (AMD EPYC)."]}